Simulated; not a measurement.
{"formula": "LiMoS2", "space_group": "P-1", "property": "electric field gradients and quadrupole couplings", "method": {"name": "r²SCAN", "program": "dft", "known_error": "In our tests on 74 crystals, 83 quadrupole couplings of various elements lay typically 10% from the measured ones, and within 25% four times in five, though small ones can be far off."}, "notes": ["The gradients are for atoms at rest. Vzz is the tensor's principal value of largest size. A coupling is the size of eQVzz/h, for the isotope's tabulated quadrupole moment Q (Stone, IAEA, INDC(NDS)-0833, 2021). A site's number counts its element's sites in the structure's order.", "The remaining notes are on the crystal's structure and ground state.", "The gap in r²SCAN is typically 20 to 30% too narrow, by our tests."], "caution": "Some of these results are doubtful; see the notes after them.", "values": {"sites": {"Li1": {"Vzz_1e21_V_per_m2": -0.054, "asymmetry": 0.5, "Vzz_axis": "at 54° to its shortest bond (to S)", "isotope": "7Li", "quadrupole_coupling_size_MHz": 0.052, "highest_NQR_line_MHz": 0.027}, "Li2": {"Vzz_1e21_V_per_m2": -0.043, "asymmetry": 0.85, "Vzz_axis": "at 34° to its shortest bond (to S)", "isotope": "7Li", "quadrupole_coupling_size_MHz": 0.042, "highest_NQR_line_MHz": 0.023}, "Mo1": {"Vzz_1e21_V_per_m2": 2.16, "asymmetry": 0.7, "isotope": "95Mo", "quadrupole_coupling_size_MHz": 1.15, "highest_NQR_line_MHz": 0.319}, "Mo2": {"Vzz_1e21_V_per_m2": 1.89, "asymmetry": 0.6, "isotope": "95Mo", "quadrupole_coupling_size_MHz": 1.01, "highest_NQR_line_MHz": 0.285}, "S1": {"Vzz_1e21_V_per_m2": -3.0, "asymmetry": 0.39, "isotope": "33S", "quadrupole_coupling_size_MHz": 5.04, "highest_NQR_line_MHz": 2.58}, "S2": {"Vzz_1e21_V_per_m2": -3.15, "asymmetry": 0.17, "isotope": "33S", "quadrupole_coupling_size_MHz": 5.29, "highest_NQR_line_MHz": 2.66}, "S3": {"Vzz_1e21_V_per_m2": -3.42, "asymmetry": 0.4, "isotope": "33S", "quadrupole_coupling_size_MHz": 5.73, "highest_NQR_line_MHz": 2.94}, "S4": {"Vzz_1e21_V_per_m2": -2.33, "asymmetry": 0.93, "isotope": "33S", "quadrupole_coupling_size_MHz": 3.91, "highest_NQR_line_MHz": 2.22}}}, "structure": {"cell": {"a": 6.261, "b": 6.646, "c": 6.774, "alpha": 61.05, "beta": 89.86, "gamma": 89.76}, "sites": [["Li", "2i", 0.0093, 0.4816, 0.2904], ["Li", "2i", 0.0209, 0.9903, 0.2596], ["Mo", "2i", 0.4965, 0.942, 0.808], ["Mo", "2i", 0.4999, 0.508, 0.7911], ["S", "2i", 0.2272, 0.6558, 0.931], ["S", "2i", 0.2545, 0.1817, 0.8958], ["S", "2i", 0.2804, 0.1535, 0.4294], ["S", "2i", 0.3, 0.678, 0.4091]], "relaxed_in": "r²SCAN", "starting_structure": "a calculated one from the Materials Project"}, "ground_state": {"method": "r²SCAN", "program": "dft", "energy_above_hull_meV_per_atom": 12, "magnetic_order": "none"}, "notes_on_the_results": {"notes": ["Where the asymmetry is near 1, Vzz's sign and axis say little."]}, "run_times": {"this_property": ["r²SCAN single point with electric field gradients (16 atoms, 180 k-points): 10 s on 16 vCPUs (AMD EPYC)."]}}